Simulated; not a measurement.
{"property": "XPS core-level shifts at a defect", "host": "α-Al₂O₃", "formula": "Al2O3", "space_group": "R-3c", "defect": "C on a site of Al next to N on a site of O", "symbol": "C_Al–N_O(-2)", "charge": -2, "series": ["Core-level shifts of C in α-Al₂O₃", "Core-level shifts of N in α-Al₂O₃", "Core-level shifts of the host's atoms around a guest on a site of Al next to N on a site of O in α-Al₂O₃"], "method": "Every value is calculated by DFT, and not measured, in the plane-wave PAW program VASP 6.6.1. The cell has 190 sites, on a lattice from r²SCAN in our DFT code, with one mean-value k-point, a cutoff of 410 eV and the PAW files Al_GW, C, N and O. The start is the lowest state of this charge in an earlier search of many sites, shapes and spins, in r²SCAN and HSE06. Its relaxation is in the meta-GGA r²SCAN, as a closed shell. That state's bonds, charges and core levels are used to choose at most three atoms, within 5.5 Å of the defect. On that structure, r²SCAN, the screened hybrid HSE06 and the GGA PBEsol give each one's binding energy as the difference of two total energies (ΔSCF), without and with a whole core hole. Its electron leaves the cell, the valence electrons relax, and the atoms and the other core electrons are held. The hole has no spin, and there is no spin–orbit coupling. Such an energy holds a constant of the PAW file, so only its shift is given, from a reference in the same supercell. Our own code aligns each cell with the perfect one by its far atoms' core levels, and takes out the potential of a charged defect's images, as Kumagai and Oba's point charges (Phys. Rev. B 89, 195205) in the crystal's calculated static permittivity. Bader charges are from critic2, with the smooth valence density summed in the whole density's basins, so they can differ from all-electron ones. The warm-ups start from neutral atoms' density, which in a charged cell draws a harmless warning from VASP's mixer (BRMIX).", "definitions": "A positive shift is to a higher binding energy. It's that between two peaks of one sample, with one Fermi level, in the limit of few defects. A defect that moves the Fermi level also moves all the peaks together, which isn't counted. A charged defect's own potential is counted, with no screening by free carriers or by a nearby defect of the other sign. The initial-state part is from the Kohn–Sham core level in the ground state, and the screening part is the rest, which is negative where the electrons screen the hole better than at the reference. The final state is the one that an SCF with a closed shell reached, and there are no satellites, widths or intensities. Few atoms lie beside a dilute defect, so a shift doesn't show that its peak could be seen. A small v is a vacancy.", "lab_check": "This method missed its lab check, whose mark was a mean miss of 25%. On 36 shifts of a host's atom with one or two known bonds changed, r²SCAN's mean miss was 0.63 eV, or 56% of the measured shifts' mean size (59% in HSE06 and 52% in PBEsol). Of the 34 that were measured at 0.3 eV or more, it gave 33 the right sign and 1 almost no shift, but it gave the smaller shift of Si–H in silicon the wrong sign. All are lines of O, C, Si, Ge or As, so no metal's line was checked, and none was measured at a lone defect in a bulk crystal. They are of the same bond at a surface, at an interface or in a film, where its strain, screening and charge differ. Our shift was too large in 13 of the 14 where our defect was charged (mostly O–H), and too small in 15 of the 22 where it was neutral. On 6 shifts between two forms of a guest, mostly in heavily doped or implanted samples, r²SCAN's mean miss was 2.55 eV (89%), with every sign right. Most of that miss is from two shifts in SiO₂ between forms of opposite charge, which it made about 2.5 times too large.", "known_error": "In our tests in r²SCAN, a cell about twice as large moved 35 shifts at 16 charged defects by a mean 0.02 eV (1.5% of their mean size) and at most 0.08, and 12 shifts at 6 neutral ones by a mean 0.04 eV (6%) and at most 0.15, at a deep defect in silicon. A cutoff of 600 eV with harder PAW files for the light elements moved 20 shifts by a mean 0.01 eV (0.7%). Like atoms' core levels in the perfect cells differ by up to 0.04 eV, and mostly by under 0.01, so a shift of under 0.1 eV means little. Searching 61 defects again, with three times the random moves, found a lower state at 7 of their 183 stable charges (4%).", "notes": ["In our tests on a few gas molecules, the frozen core of this PAW file for Al put two Al 2p shifts a mean 0.15 eV (12%) off all-electron ΔSCF's in PySCF."], "lines": [{"line": "C 1s", "atom": "C1", "which": "the defect's own C", "neighbours_in_r²SCAN": "1 N at 1.22 Å", "Bader_charge_in_r²SCAN_e": 0.99, "against": "the line of C_Al(+1) in the same crystal", "note": "With the hole in the reference the lowest empty level lies only 0.16 eV in r²SCAN and 0.14 eV in PBEsol above the highest filled one, at this k-point. So some charge may have fallen towards that hole, or another final state may lie close by, and this shift is less sure.", "shift_eV": {"r²SCAN": -7.14, "HSE06": -6.96, "PBEsol": -6.72}, "agreement_between_methods": "The three methods agree on the sign. They span 0.42 eV, or 6% of their mean size.", "parts_in_r²SCAN_eV": {"initial_state": -7.3, "screening": 0.16}, "alignment_and_images_included_in_r²SCAN_eV": -1.0, "reference_sites_in_r²SCAN": [{"neighbours": "3 O at 1.30 Å", "Bader_charge_e": 2.31}]}, {"line": "N 1s", "atom": "N2", "which": "the defect's own N", "neighbours_in_r²SCAN": "1 C at 1.22 Å and 3 Al at 1.91 to 2.10 Å", "Bader_charge_in_r²SCAN_e": -2.0, "against": "the line of N_O(-1) in the same crystal", "shift_eV": {"r²SCAN": 2.85, "HSE06": 2.92, "PBEsol": 2.61}, "agreement_between_methods": "The three methods agree on the sign. They span 0.31 eV, or 11% of their mean size.", "parts_in_r²SCAN_eV": {"initial_state": 2.71, "screening": 0.14}, "alignment_and_images_included_in_r²SCAN_eV": -0.36, "reference_sites_in_r²SCAN": [{"neighbours": "4 Al at 1.82 to 1.89 Å", "Bader_charge_e": -2.32}]}, {"line": "Al 2p", "atom": "Al5", "which": "the Al whose bonds the defect changes most, or one of several such, which is on or near a site of its own, 2.1 Å from the nearest part of the defect", "neighbours_in_r²SCAN": "5 O at 1.77 to 2.06 Å and 1 N at 2.10 Å", "Bader_charge_in_r²SCAN_e": 2.5, "against": "the line of Al in the perfect crystal", "shift_eV": {"r²SCAN": -0.66, "HSE06": -0.64, "PBEsol": -0.65}, "agreement_between_methods": "The three methods agree on the sign. They span 0.02 eV, or 3% of their mean size.", "parts_in_r²SCAN_eV": {"initial_state": -0.62, "screening": -0.04}, "alignment_and_images_included_in_r²SCAN_eV": -0.69, "reference_sites_in_r²SCAN": [{"neighbours": "6 O at 1.86 to 1.97 Å", "Bader_charge_e": 2.51}]}], "structure_in_r²SCAN": {"shape": "One C lies 0.66 Å from a 6-fold site of Al, with 1 N at 1.22 Å, 6 O at 2.25 to 2.90 Å and 4 Al at 2.47 to 2.88 Å. One N lies on a 4-fold site of O, with 1 C at 1.22 Å and 3 Al at 1.91 to 2.10 Å. Those two atoms are 1.22 Å apart.", "largest_force_eV_per_Å": 0.03, "triplet_above_the_closed_shell_at_this_structure_and_k_point_eV": 2.75, "nearest_and_most_shifted_atoms": {"columns": "atom, x, y and z (Å from the defect's middle), Bader charge (e), and initial-state shift (eV; Al 2p, C 1s, N 1s and O 1s) from its own site in the perfect crystal, or for one of the defect's own atoms from its reference", "rows": ["C1 0.251 -0.494 -0.261 +0.99 -7.30", "N2 -0.250 0.494 0.261 -2.00 +2.71", "Al3 -1.952 0.378 1.121 +2.50 -0.60", "Al4 0.530 1.810 1.558 +2.50 -0.42", "Al5 0.584 1.766 -1.194 +2.50 -0.62", "O6 -0.563 -2.520 0.281 -1.59 -2.03", "O7 2.418 -1.094 0.280 -1.60 -2.14", "O8 -1.067 -0.995 -2.128 -1.62 -1.83", "O9 1.298 0.450 -2.145 -1.62 -1.78", "O10 -0.193 3.040 0.220 -1.67 -0.52", "O11 1.988 1.784 0.204 -1.68 -0.58", "O12 -1.136 1.672 2.402 -1.67 -0.53", "O13 -1.163 -0.868 2.407 -1.68 -0.62", "O14 1.449 0.417 2.387 -1.68 -0.58", "O15 -1.124 1.893 -1.948 -1.68 -0.55", "O16 1.306 -2.301 -2.103 -1.64 -2.01", "Al17 0.524 -0.963 -3.088 +2.52 -1.33", "Al18 2.754 -2.250 -1.099 +2.51 -1.14", "O19 4.445 -2.390 0.234 -1.67 -1.11"]}, "references": {"C_Al(+1)": "One C lies 0.86 Å from a 6-fold site of Al, with 3 O at 1.30 Å.", "N_O(-1)": "One N lies on a 4-fold site of O, with 4 Al at 1.82 to 1.89 Å."}, "primitive_cell_Å": ["-4.7596 0.0000 0.0000", "2.3798 -4.1219 0.0000", "-2.3798 1.3740 4.3321"], "supercell_matrix": [[-2, -3, -1], [0, 2, -1], [3, 0, -1]], "nearest_image_Å": 12.7}, "run_times": ["r²SCAN relaxation in VASP, with core levels and a triplet's single point, 3 runs (190 atoms): 639 to 824 s each on 16 vCPUs (AMD EPYC).", "r²SCAN relaxation of the perfect cell in VASP, with core levels and Bader charges (190 atoms): 284 s on 16 vCPUs (AMD EPYC).", "r²SCAN single point in VASP, and its Bader charges in critic2, 4 runs (190 atoms): 181 to 230 s each on 16 vCPUs (AMD EPYC).", "r²SCAN single points without a core hole and with each, in VASP, from a semilocal warm-up, 5 runs (190 atoms): 305 to 570 s each on 16 vCPUs (AMD EPYC).", "HSE06 single point without a core hole, in VASP, from a semilocal warm-up, 4 runs (190 atoms): 892 to 1,230 s each on 16 vCPUs (AMD EPYC, Intel Xeon).", "HSE06 single point with a core hole, in VASP, from a semilocal warm-up, 7 runs (190 atoms): 993 to 1,529 s each on 16 vCPUs (AMD EPYC, Intel Xeon).", "PBEsol single points without a core hole and with each, in VASP, from a semilocal warm-up, 5 runs (190 atoms): 150 to 386 s each on 16 vCPUs (AMD EPYC).", "PBEsol single point without a core hole, in VASP, from a semilocal warm-up (190 atoms): 63 s on 16 vCPUs (Intel Xeon)."]}